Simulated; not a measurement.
{"formula": "C4H7LiO2", "space_group": "P2_1/c", "property": "electric field gradients and quadrupole couplings", "method": {"name": "r²SCAN+rVV10", "program": "dft", "known_error": "In our tests on 74 crystals, 83 quadrupole couplings of various elements lay typically 10% from the measured ones, and within 25% four times in five, though small ones can be far off."}, "notes": ["The gradients are for atoms at rest. Vzz is the tensor's principal value of largest size. A coupling is the size of eQVzz/h, for the isotope's tabulated quadrupole moment Q (Stone, IAEA, INDC(NDS)-0833, 2021). A site's number counts its element's sites in the structure's order.", "Our tests had no ²H. Where water or a CH₃, NH₃ or NH₄ group turns, a measured coupling is an average, and can be far smaller.", "The remaining notes are on the crystal's structure and ground state.", "The gap in r²SCAN+rVV10 is typically 20 to 30% too narrow, by our tests."], "caution": "Some of these results are doubtful; see the notes after them.", "values": {"sites": {"Li": {"Vzz_1e21_V_per_m2": 0.074, "asymmetry": 0.45, "Vzz_axis": "at 83° to its shortest bond (to O)", "isotope": "7Li", "quadrupole_coupling_size_MHz": 0.072, "highest_NQR_line_MHz": 0.037}, "H1": {"Vzz_1e21_V_per_m2": 2.65, "asymmetry": 0.03, "isotope": "2H", "quadrupole_coupling_size_MHz": 0.183, "highest_NQR_line_MHz": 0.139}, "H2": {"Vzz_1e21_V_per_m2": 2.77, "asymmetry": 0.04, "isotope": "2H", "quadrupole_coupling_size_MHz": 0.191, "highest_NQR_line_MHz": 0.146}, "H3": {"Vzz_1e21_V_per_m2": 2.75, "asymmetry": 0.01, "isotope": "2H", "quadrupole_coupling_size_MHz": 0.19, "highest_NQR_line_MHz": 0.143}, "H4": {"Vzz_1e21_V_per_m2": 2.73, "asymmetry": 0.03, "isotope": "2H", "quadrupole_coupling_size_MHz": 0.189, "highest_NQR_line_MHz": 0.143}, "H5": {"Vzz_1e21_V_per_m2": 2.81, "asymmetry": 0.02, "isotope": "2H", "quadrupole_coupling_size_MHz": 0.194, "highest_NQR_line_MHz": 0.147}, "H6": {"Vzz_1e21_V_per_m2": 2.79, "asymmetry": 0.03, "isotope": "2H", "quadrupole_coupling_size_MHz": 0.193, "highest_NQR_line_MHz": 0.146}, "H7": {"Vzz_1e21_V_per_m2": 2.82, "asymmetry": 0.02, "isotope": "2H", "quadrupole_coupling_size_MHz": 0.195, "highest_NQR_line_MHz": 0.147}, "C1": {"Vzz_1e21_V_per_m2": 4.48, "asymmetry": 0.44}, "C2": {"Vzz_1e21_V_per_m2": 0.59, "asymmetry": 0.87}, "C3": {"Vzz_1e21_V_per_m2": -0.63, "asymmetry": 0.9}, "C4": {"Vzz_1e21_V_per_m2": 0.4, "asymmetry": 0.16}, "O1": {"Vzz_1e21_V_per_m2": -13.0, "asymmetry": 0.62, "isotope": "17O", "quadrupole_coupling_size_MHz": 8.06, "highest_NQR_line_MHz": 2.27}, "O2": {"Vzz_1e21_V_per_m2": -13.3, "asymmetry": 0.53, "isotope": "17O", "quadrupole_coupling_size_MHz": 8.26, "highest_NQR_line_MHz": 2.36}}}, "structure": {"cell": {"a": 11.589, "b": 4.889, "c": 8.596, "beta": 93.14}, "sites": [["Li", "4e", 0.0013, 0.0983, 0.1442], ["H", "4e", 0.1632, 0.139, 0.3812], ["H", "4e", 0.2428, 0.2297, 0.5506], ["H", "4e", 0.272, 0.7019, 0.363], ["H", "4e", 0.3504, 0.7248, 0.038], ["H", "4e", 0.3537, 0.1225, 0.2408], ["H", "4e", 0.4304, 0.2017, 0.4178], ["H", "4e", 0.4667, 0.5934, 0.8126], ["C", "4e", 0.1207, 0.5891, 0.0781], ["C", "4e", 0.2097, 0.0528, 0.4847], ["C", "4e", 0.3075, 0.6301, 0.9348], ["C", "4e", 0.3947, 0.0332, 0.3466], ["O", "4e", 0.0714, 0.048, 0.6805], ["O", "4e", 0.0971, 0.6639, 0.5486]], "relaxed_in": "r²SCAN+rVV10", "starting_structure": "a measured one from the Crystallography Open Database"}, "ground_state": {"method": "r²SCAN+rVV10", "program": "dft", "energy_above_hull_meV_per_atom": 56, "magnetic_order": "none"}, "notes_on_the_results": {"notes": ["Where the asymmetry is near 1, Vzz's sign and axis say little.", "The remaining notes are on the crystal's structure and ground state.", "Its volume ends 5% smaller than in the measured structure from which it began. The calculation leaves out thermal and zero-point expansion."]}, "run_times": {"this_property": ["r²SCAN+rVV10 single point with electric field gradients (56 atoms, 96 k-points): 14 s on 16 vCPUs (AMD EPYC)."]}}